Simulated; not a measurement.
{"formula": "LaHfPd4Al2", "space_group": "P-6m2", "property": "Bader charges", "method": {"name": "r²SCAN, with Bader's analysis of the density", "program": "our DFT code", "known_error": "In our tests on over 100 crystals, our DFT code's and VASP's mean charges of an element differed by 0.01 e in the median, and by about 0.3 e at most, in perchlorates, where our DFT code's match a calculation with all the electrons."}, "notes": ["Sites are numbered by element in the order of the structure's list, and are given only where an element's atoms differ by 0.05 e or more.", "A Bader charge is not an oxidation state: in a salt it's usually smaller, and in an alloy it also counts how the atoms share the space.", "Our own script averages the atoms' charges, and gives any maximum of the density on a bond between two like atoms of a non-metal or metalloid to those atoms.", "Electrons between the atoms, as in an electride, count as an atom's unless the density has a maximum there.", "The values leave out spin–orbit coupling."], "values": {"mean_charges_e": {"La": 1.53, "Hf": 1.78, "Pd": -1.57, "Al": 1.49}, "charges_of_unlike_sites_e": {"Pd1": -1.62, "Pd2": -1.52}, "mean_basin_volumes_Å3": {"La": 22.1, "Hf": 14.2, "Pd": 23.5, "Al": 9.7}}, "structure": {"cell": {"a": 4.351, "c": 9.144}, "sites": [["La", "1a", 0, 0, 0], ["Hf", "1d", "1/3", "2/3", 0.5], ["Pd", "2g", 0, 0, 0.3477], ["Pd", "2h", "1/3", "2/3", 0.1961], ["Al", "2i", "2/3", "1/3", 0.2805]], "relaxed_in": "r²SCAN", "starting_structure": "a calculated one from the Open Quantum Materials Database"}, "ground_state": {"method": "r²SCAN", "program": "our DFT code", "energy_above_hull_meV_per_atom": 31, "magnetic_order": "none"}, "run_times": {"this_property": ["Our DFT code, r²SCAN single point with Bader charges (8 atoms, 864 k-points): 39 s on 4 vCPUs (AMD EPYC)."]}}